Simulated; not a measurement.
{"formula": "NiV2O6", "space_group": "Pbcn", "property": "dielectric response", "method": {"name": "r²SCAN+U (U = 2.4 eV on Ni and 1 eV on V) finite displacements for the vibrations and the Born charges, by forces and Berry phases, and HSE06 perturbation theory for the electronic permittivity, at 0 K, in its magnetic order", "program": "dft", "known_error": "In our tests of this method on magnetic insulators in which HSE06 gave a value, most of them with a U, the electronic permittivity was typically 5% from the measured one (12 crystals, whose mean errors reached 10%), and the static one typically 7% (15, many measured at room temperature, whose mean errors reached 21%)."}, "notes": ["Perturbation theory here doesn't take r²SCAN with spin, so the electronic permittivity is HSE06's, on the same structure.", "The indices and the reflectance, at normal incidence, hold well below the gap and above the vibrations, and the polarisability is by Clausius and Mossotti's relation. A single permittivity is a mean over directions, and the single index and the reflectance follow from the mean electronic permittivity. The principal indices are listed lowest first, and the birefringence is their spread.", "Tensors have x along a and y in the plane of a and b, and a Born tensor is that of the atom at its site's listed position, with a row for each direction of the field. An element's sites are numbered in the structure's order.", "The listed frequencies are harmonic, at Γ and transverse, with each degenerate set given once. Stability away from Γ wasn't calculated.", "The remaining notes are on the crystal's structure and ground state.", "In our tests on oxides of divalent Mn or Ni, the gap in r²SCAN with a U was mostly too narrow, by up to 1.8 eV.", "r²SCAN+U can choose the wrong magnetic order, or give one to a crystal that really has none."], "caution": "The crystal's structure or ground state is in some doubt; see the notes after the results.", "structure": {"cell": {"a": 13.381, "b": 5.531, "c": 4.788}, "sites": [["Ni", "4c", 0, 0.1622, 0.25], ["V", "8d", 0.1618, 0.319, 0.7441], ["O", "8d", 0.0829, 0.1254, 0.9004], ["O", "8d", 0.0966, 0.3944, 0.4389], ["O", "8d", 0.2463, 0.367, 0.0913]], "relaxed_in": "r²SCAN+U (U = 2.4 eV on Ni and 1 eV on V)", "starting_structure": "a calculated one from the Materials Cloud three-dimensional crystals database, as copied in the data set Massive Atomic Diversity"}, "values": {"static_permittivity": 24.3, "electronic_permittivity": 6.28, "ionic_permittivity": 18.1, "refractive_index": 2.51, "principal_refractive_indices": [2.406, 2.522, 2.586], "birefringence": 0.18, "reflectance_below_the_gap": 0.184, "electronic_polarisability_Å3_per_formula_unit": 13.5, "static_permittivity_tensor": [[17.5, 0, 0], [0, 26.2, 0], [0, 0, 29.3]], "electronic_permittivity_tensor": [[6.36, 0, 0], [0, 5.79, 0], [0, 0, 6.69]], "born_charges_e": [{"site": "Ni", "mean": 2.65, "tensor": [[3.45, 0, -0.07], [0, 2.23, 0], [0.12, 0, 2.28]]}, {"site": "V", "mean": 5.81, "tensor": [[5.25, -0.01, -0.55], [-1.27, 5.42, -0.99], [-0.23, 0.33, 6.75]]}, {"site": "O1", "mean": -2.13, "tensor": [[-2.55, -1.52, 1.12], [-1.16, -2.01, 0.79], [0.96, 0.57, -1.83]]}, {"site": "O2", "mean": -2.44, "tensor": [[-1.73, -0.19, -0.7], [-0.02, -2.21, 1.11], [-1.0, 1.1, -3.39]]}, {"site": "O3", "mean": -2.56, "tensor": [[-2.69, 1.45, -1.32], [1.62, -2.32, 0.58], [-1.32, 0.37, -2.68]]}], "infrared_active_frequencies_cm-1": [121, 138, 180, 194, 217, 218, 229, 238, 261, 269, 273, 280, 291, 309, 311, 316, 329, 349, 369, 370, 408, 427, 432, 433, 468, 469, 489, 491, 495, 587, 645, 657, 695, 718, 768, 821, 855, 881], "permittivity_that_each_adds": [0.12, 2.25, 0.3, 0.34, 1.16, 0.06, 0.21, 0.82, 3.6, 0.34, 2.94, 0.01, 0.59, 0.01, 0.03, 0.0, 0.17, 0.32, 0.05, 0.08, 0.28, 0.04, 0.1, 0.11, 0.1, 0.15, 0.04, 0.09, 0.66, 1.06, 0.18, 0.58, 0.29, 0.72, 0.05, 0.15, 0.0, 0.04], "other_optical_frequencies_cm-1": [70, 87, 107, 151, 156, 159, 171, 176, 178, 197, 218, 223, 225, 228, 239, 245, 251, 254, 262, 285, 286, 293, 296, 306, 307, 321, 325, 333, 339, 343, 345, 350, 356, 370, 378, 388, 388, 397, 399, 404, 410, 422, 440, 460, 462, 472, 478, 479, 490, 494, 507, 531, 590, 598, 600, 632, 704, 723, 730, 731, 766, 825, 833, 833, 859, 899, 902], "highest_polar_longitudinal_frequency_cm-1": 918}, "ground_state": {"method": "r²SCAN+U", "program": "dft", "energy_above_hull_meV_per_atom": 7, "magnetic_order": "ferromagnetic", "kind_of_order_is_decided_in_this_method": false}, "notes_on_the_results": {"notes": ["Of the 18.1 that the ions add to the mean permittivity, 3.60 comes from the vibration at 261 cm⁻¹ (kinetic energy 56% O, 31% V and 13% Ni), 2.94 from that at 273 cm⁻¹ (44% O, 33% Ni and 23% V) and 2.25 from that at 138 cm⁻¹ (59% V, 25% Ni and 16% O). The lowest vibration that adds 0.1 or more is at 121 cm⁻¹ (49% Ni, 26% O and 25% V), and adds 0.12. The polar vibrations' mean frequency, weighted by what each adds and taken over inverse squares, is 240 cm⁻¹.", "The lowest optical vibration's kinetic energy is 36% Ni, 33% O and 31% V, and the highest one's 76% O and 24% V.", "The structure's symmetry forbids piezoelectricity.", "For comparison, the crystal was relaxed again and calculated wholly in PBEsol, with a U of 6.2 eV on Ni and 2.4 eV on V. Its volume there is 0.2% smaller. That gives a mean electronic permittivity of 7.54 and a static one of 27.0, with the lowest vibration at 73 cm⁻¹. That relaxation, and any run in PBEsol with phonons or Berry phases, count in this record's times, but not in its values.", "The remaining notes are on the crystal's structure and ground state.", "Another structure of this formula, a measured one (COD 2002496) in space group P-1, lies 7 meV per atom below the crystal.", "The magnetic order is undecided, since the lowest states are too close to rank with confidence."]}, "run_times": {"this_property": ["r²SCAN+U finite-difference Γ-point phonons with their ground state (36 atoms, 48 k-points, spin-polarised): 28 min on 16 vCPUs (AMD EPYC).", "r²SCAN+U single point with Berry-phase polarisation, 28 runs (36 atoms, 108 k-points, spin-polarised): 2.9 to 14 min each on 16 vCPUs, summing to 3.8 h.", "HSE06 single point (36 atoms, 12 k-points, spin-polarised): 45 s on 16 vCPUs (AMD EPYC).", "HSE06 DFPT permittivity and Born charges with their ground state (36 atoms, 12 k-points, spin-polarised): 28 min on 32 vCPUs (AMD EPYC).", "PBEsol+U single point (36 atoms, 24 k-points, spin-polarised): 56 s on 4 vCPUs (AMD EPYC).", "PBEsol+U single point (36 atoms, 120 k-points, spin-polarised): 27 s on 16 vCPUs (AMD EPYC).", "PBEsol+U relaxation (36 atoms, 24 k-points, spin-polarised, 7 steps): 25 s on 16 vCPUs (AMD EPYC).", "PBEsol+U single point with band energies, 3 runs (36 atoms, 120 k-points, spin-polarised): from 42 s (bands at 53 k-points) to 49 s (bands at 78 k-points) on 16 vCPUs (AMD EPYC), summing to 2.2 min.", "PBEsol+U DFPT Γ-point phonons, permittivity and Born charges with their ground state (36 atoms, 48 k-points, 192-point k-mesh for the field's response in a reduced basis, spin-polarised): 71 min on 16 vCPUs (AMD EPYC).", "Together these used 102 vCPU-hours."]}}